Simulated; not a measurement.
{"formula": "RbCr2Cl6", "space_group": "P-31m", "property": "electric field gradients and quadrupole couplings", "method": {"name": "r²SCAN+U+rVV10 (U = 1 eV on Cr)", "program": "dft", "known_error": "In our tests on 74 crystals, none a known magnet or with a U, 83 quadrupole couplings lay typically 10% from the measured ones, but small ones can be far off, and in four salts with nearly degenerate d orbitals Fe's Mössbauer splittings were mostly 1.6 to 3 times too large."}, "notes": ["The gradients are for atoms at rest. Vzz is the tensor's principal value of largest size. A coupling is the size of eQVzz/h, for the isotope's tabulated quadrupole moment Q (Stone, IAEA, INDC(NDS)-0833, 2021).", "The remaining notes are on the crystal's structure and ground state.", "In our tests on five chlorides and bromides, the gap in r²SCAN with a U was up to 1.5 eV too narrow.", "r²SCAN+U+rVV10 can choose the wrong magnetic order, or give one to a crystal that really has none."], "caution": "The crystal's structure or ground state is in some doubt; see the notes after the results.", "values": {"sites": {"Rb": {"Vzz_1e21_V_per_m2": -3.94, "asymmetry": 0.28, "isotope": "87Rb", "quadrupole_coupling_size_MHz": 12.7, "highest_NQR_line_MHz": 6.45}, "Cr": {"Vzz_1e21_V_per_m2": 5.37, "asymmetry": 0.04, "isotope": "53Cr", "quadrupole_coupling_size_MHz": 19.5, "highest_NQR_line_MHz": 9.75}, "Cl": {"Vzz_1e21_V_per_m2": 11.6, "asymmetry": 0.62, "isotope": "35Cl", "quadrupole_coupling_size_MHz": 22.9, "highest_NQR_line_MHz": 12.2}}}, "structure": {"cell": {"a": 6.308, "c": 7.226}, "sites": [["Rb", "1a", 0, 0, 0], ["Cr", "2d", "1/3", "2/3", 0.5], ["Cl", "6k", 0.3689, 0, 0.3104]], "relaxed_in": "r²SCAN+U+rVV10 (U = 1 eV on Cr)", "starting_structure": "a calculated one from the Alexandria database"}, "ground_state": {"method": "r²SCAN+U+rVV10", "program": "dft", "energy_above_hull_meV_per_atom": 52, "magnetic_order": "ferromagnetic", "kind_of_order_is_decided_in_this_method": false}, "notes_on_the_results": {"notes": ["By Löwdin's projections, Cl's p orbital along the axis of Vzz holds 1.72 electrons, and the two across it 1.91 each on average. These counts move charge from anions to cations, so they compare only between sites with like neighbours, and to about 0.03 electron. In our tests an imbalance of under 0.2 electron followed the gradient poorly.", "The gradients are those of the magnetic state, whose order, uneven filling of the orbitals or slight distortion can give a site a gradient or an asymmetry that the structure's symmetry forbids. Where it makes a site's atoms differ, the largest is given. Vzz runs from −10.0 to +11.6 at Cl. An NQR line leaves out the hyperfine field of that order, which would split it.", "The remaining notes are on the crystal's structure and ground state.", "The magnetic order is undecided, since the lowest states are too close to rank with confidence.", "In its magnetic order, a distortion strains the crystal by up to 1.5% and shifts atoms by up to 0.08 Å, which is averaged out in the structure that is given.", "The electrons with a U may settle in several states, and this is the lowest that a search found in this cell."]}, "run_times": {"this_property": ["r²SCAN+U+rVV10 single point with electric field gradients (9 atoms, 160 k-points, spin-polarised): 25 s on 16 vCPUs (Intel Xeon).", "r²SCAN+U+rVV10 single point (9 atoms, 160 k-points, spin-polarised): 33 s on 16 vCPUs (Intel Xeon).", "Together these used 15 vCPU-minutes."]}}